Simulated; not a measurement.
{"material": "Ruddlesden–Popper Ba₃Zr₂O₇, as a (001) film at 0% biaxial strain", "wanted": "its permittivity, soft modes and gap, as a capacitor's dielectric", "series": ["Ruddlesden–Popper A₃Zr₂O₇, as a (001) film at 0% biaxial strain: A changes", "Ruddlesden–Popper Ba₃M₂O₇, as a (001) film at 0% biaxial strain: M changes", "Ruddlesden–Popper Baₙ₊₁ZrₙO₃ₙ₊₁, as a (001) film at 0% biaxial strain: n changes", "Ruddlesden–Popper Ba₃Zr₂O₇, as a (001) film under biaxial strain: the strain changes"], "method": "Plane-wave PAW DFT in VASP 6.6.1 (a patched build, r10), at 0 K and without spin, in a neutral periodic cell, Ba₆Zr₄O₁₄. It has a cutoff of 600 eV, mostly the GW potentials, a correction for Pulay stress, and 16 k-points, moved a quarter of a step off Γ. The learned potential PET-MAD searched for distortions from 33 shaken starts, and PBEsol relaxed its lowest minimum. Each functional relaxed the atoms and the lattice itself, and went on downhill wherever a vibration at Γ was unstable, alone or with a strain, whose stiffness was taken from the learned potential. So only distortions with this cell's period were tried. The film is a bulk cell with no surfaces, which can stretch and shear out of its plane. Its strain is counted from the stress-free cell's lattice in the same functional, made tetragonal at its own volume, and is positive in tension. Force constants are by central differences: along all 69 directions in PBEsol, and along the soft and polar ones (22 in r²SCAN+rVV10 and 21 in the LDA) in the others, with PBEsol's between the rest. Optical permittivities and Born charges are by perturbation theory, which VASP doesn't have for meta-GGAs. So each permittivity that is labelled r²SCAN+rVV10 has that functional's structure and forces, but PBEsol's optical part and Born charges on that structure. For fields of 1 MV/cm, the atoms are relaxed at fixed strain under the field's forces on their zero-field Born charges, with the symmetry that the field leaves. Gaps are on a finer mesh through Γ. A hybrid's is for the r²SCAN+rVV10 structure, as PBEsol's gap there plus the hybrid's change from it on a coarse mesh. The dielectric-dependent hybrid is PBE0 with its share of exact exchange set to 1 over PBEsol's mean optical permittivity there.", "definitions": "Permittivities are relative and at fixed strain, for one domain with classical ions at 0 K, and have no part from moving walls, hopping defects or carriers. a, b and c are the conventional axes of the ideal Ruddlesden–Popper structure, as this cell deforms them. Where it shears them, values along a, b and c are along the three perpendicular directions that lie nearest to them. A mean is a third of the trace. A numerical range is for every force constant being 0.1 eV/Å² stiffer or softer, and a permittivity is given as over a value where a direction that carries a dipole is too flat to resolve. The permittivity between two fields is the change in electric displacement over the change in field, each applied to the relaxed cell. An axis's soft mode is the lowest transverse vibration that gives at least a tenth of the ions' permittivity along it, or else the one that gives most. Where several give about a tenth, a slight change in the forces can change which that is. Even with no strain, a film's plane can split equal vibrations, and so their share. Vibrations within 5 per cm of each other count as one. A negative frequency is an imaginary one. A polar distortion is one that allows a polarisation which the ions on their ideal sites wouldn't, and may be only a dopant's off-centring. Shifts are from the nearest ideal sites, less the anions' mean shift. Their polarisation has no part from the electrons, and includes that of the atoms that move around a dopant or vacancy, which isn't ferroelectricity. Space groups hold within 0.012 Å, and coordinations are Hoppe's effective ones. A cell's framework is the bonds of the cations on Zr's sites, up to 1.3 times each one's mean length. The cell counts as its phase while it keeps most of the ideal framework's bonds, gains few others, and keeps roughly its shape, so it may be tilted, distorted, or rebuilt around a dopant.", "known_errors": ["Against measurements, where the first method is judged by marks that were set beforehand. In these checks alone, a cell with any polar distortion counts as having a 1/ε of 0, since none of the measured crystals is ferroelectric.", "1/ε of zirconates, hafnates, scandates and like perovskites at room temperature, in r²SCAN+rVV10, PBEsol and the LDA: 22 values are off by a mean 10%, 13% and 11%, or with signs −2.5%, −8% and −2.3% (mark 20%). That passes.", "1/ε between undoped oxides or their axes, in r²SCAN+rVV10, PBEsol and the LDA: 20 changes are off by 23%, 24% and 26% of their mean size (mark 50%); the sign is right in 20, 20 and 20 of 20 (mark 80%). That passes. Scored again afterwards, with each polar cell's own permittivity: 20 changes are off by 24%, 26% and 26% of their mean size; the sign is right in 20, 19 and 20 of 20.", "Anatase's soft mode under strain, with no measurement on strained rutile, in r²SCAN+rVV10, PBEsol and the LDA: 3 changes are off by 113%, 121% and 62% of their mean size (mark 50%); the sign is right in 3, 3 and 3 of 3 (mark 100%). That misses.", "The permittivity in a field has no check against measurements for such oxides.", "Undoped oxides' soft modes at room temperature, in r²SCAN+rVV10, PBEsol and the LDA: 11 values are off by a mean 17%, 27% and 15%, or with signs −14%, −27% and −9% (mark 15%). That misses.", "Lattice constants from rutile to RuO₂, IrO₂ and SnO₂, in r²SCAN+rVV10, PBEsol and the LDA: 6 changes are off by 10%, 17% and 16% of their mean size (mark 20%); the sign is right in 6, 6 and 6 of 6 (mark 100%). That passes.", "Undoped oxides' lattice constants at room temperature, in r²SCAN+rVV10, PBEsol and the LDA: 12 values are off by a mean 0.2%, 0.3% and 1.2%, or with signs −0.2%, −0.3% and −1.2% (mark 0.5%). That passes.", "Undoped oxides' optical permittivity, which for the first method is PBEsol's on its structure, in r²SCAN+rVV10, PBEsol and the LDA: 7 values are off by a mean 15%, 16% and 15%, or with signs 15%, 16% and 15% (mark 10%). That misses.", "Undoped oxides' gaps, mostly optical ones, in HSE06, the dielectric-dependent hybrid, r²SCAN+rVV10, PBEsol and the LDA: 18 values are off by a mean 8%, 6%, 29%, 42% and 40%, or with signs −2.6%, 3.0%, −29%, −42% and −40% (mark 10%); 11 changes are off by 38%, 20%, 38%, 48% and 43% of their mean size (mark 50%); the sign is right in 10, 11, 10, 9 and 10 of 11 (mark 80%). That passes.", "A ferroelectric cell's permittivity is that of one frozen domain. So a dopant or strain that makes it more polar can lower it here, and yet raise it at room temperature, by bringing the Curie point nearer. No such permittivity has a check against measurements.", "A finer k-mesh moved a soft mode's force constant by up to 0.1 eV/Å² in rutile, anatase and SrTiO₃, which is about 3% of a permittivity of 100, and 30% of one of 1,000. Equivalent axes can differ by as much. Four cases were repeated whole on finer meshes, which moved their gaps by under 1%.", "In the first 63 repeats in Quantum ESPRESSO, with other potentials, PBEsol's 1/ε differed by a median 3%. Soft crystals differed more: KTaO₃'s permittivity was about 330 here and 2,500 there, and BaO's 109 and 75.", "The learned potential slightly favours polar forms. Of the first 135 cells that were searched again from another seed, two ended lower, by 1 and 4 meV per formula unit. "], "static_permittivity_normal_to_the_film": {"r²SCAN+rVV10": 23.8, "PBEsol": 25.7, "LDA": 24.2}, "static_permittivity_along_a_b_c": {"r²SCAN+rVV10": [42.4, 42.4, 23.8], "PBEsol": [52.9, 52.9, 25.7], "LDA": [47.6, 47.6, 24.2]}, "mean_static_permittivity": {"r²SCAN+rVV10": 36.2, "PBEsol": 43.8, "LDA": 39.8}, "principal_static_permittivities": {"r²SCAN+rVV10": [23.8, 42.4, 42.4], "PBEsol": [25.7, 48.4, 57.4], "LDA": [24.2, 42.1, 53.1]}, "optical_permittivity_along_a_b_c": {"PBEsol on the r²SCAN+rVV10 structure": [4.66, 4.66, 4.73], "PBEsol": [4.67, 4.67, 4.73], "LDA": [4.67, 4.67, 4.73]}, "normal to the film": {"static_permittivity's_numerical_range": {"r²SCAN+rVV10": [23.4, 24.2], "PBEsol": [25.3, 26.2], "LDA": [23.8, 24.6]}, "permittivity_between_fields_of_±1_MV_per_cm": {"r²SCAN+rVV10": 23.8, "PBEsol": 25.7, "LDA": 24.3}, "polarisation_gained_in_each_field_uC_per_cm2": {"r²SCAN+rVV10": [2.02, 2.02], "PBEsol": [2.19, 2.19], "LDA": [2.06, 2.06]}, "energy_stored_in_each_field_J_per_cm3": {"r²SCAN+rVV10": [1.01, 1.01], "PBEsol": [1.09, 1.09], "LDA": [1.03, 1.03]}}, "soft_mode_along_a_b_c_per_cm": {"r²SCAN+rVV10": [111, 111, 145], "PBEsol": [93, 93, 125], "LDA": [97, 97, 146]}, "its_share_of_the_ions'_permittivity": {"r²SCAN+rVV10": [0.6, 0.6, 0.39], "PBEsol": [0.39, 0.39, 0.13], "LDA": [0.4, 0.4, 0.39]}, "the_cell's_lowest_and_highest_optical_vibration_per_cm": {"PBEsol": [45, 776]}, "gap_eV": {"r²SCAN+rVV10": 3.72, "PBEsol": 3.18, "LDA": 3.18, "HSE06": 4.72, "dielectric-dependent hybrid": 5.13}, "dielectric-dependent_hybrid's_share_of_exact_exchange": 0.213, "space_group": {"r²SCAN+rVV10": "I4/mmm", "PBEsol": "Cmcm", "LDA": "Cmcm"}, "a_b_c_A": {"r²SCAN+rVV10": [4.191, 4.191, 21.79], "PBEsol": [4.182, 4.182, 21.642], "LDA": [4.149, 4.149, 21.458]}, "angles_deg": {"r²SCAN+rVV10": [90.0, 90.0, 90.0], "PBEsol": [90.0, 90.0, 90.0], "LDA": [90.0, 90.0, 90.0]}, "volume_per_formula_unit_A3": {"r²SCAN+rVV10": 191.4, "PBEsol": 189.23, "LDA": 184.72}, "mean_polar_shift_of_Zr_along_a_b_c_A": {"r²SCAN+rVV10": [0.0, 0.0, 0.0], "PBEsol": [0.0, 0.0, 0.0], "LDA": [0.0, 0.0, 0.0]}, "mean_angle_at_the_anions_that_join_octahedra_deg": {"r²SCAN+rVV10": 178.9, "PBEsol": 175.5, "LDA": 174.6}, "saddles_that_it_left": {"PBEsol": ["I4/mmm, with a vibration of 38i per cm, for a gain of 1.83 meV per formula unit"]}, "as_a_film": {"normal_along_a_b_c": [0.0, 0.0, 1.0], "mean_stress_in_the_plane_GPa": {"r²SCAN+rVV10": 0.0, "PBEsol": 0.0, "LDA": 0.0}, "energy_over_the_stress-free_cell_meV_per_formula_unit": {"r²SCAN+rVV10": 0.2, "PBEsol": 0.1, "LDA": 0.4}}, "what_explains_them_in_r²SCAN+rVV10": {"by_element": {"Ba": {"mean_bond_A": 2.897, "shortest_bond_A": 2.626, "coordination": 9.7, "largest_shift_A": 0.06, "mean_PBEsol_born_charge_along_a_b_c_e": [2.61, 2.61, 2.92]}, "Zr": {"mean_bond_A": 2.099, "shortest_bond_A": 2.093, "coordination": 6.0, "largest_shift_A": 0.04, "mean_PBEsol_born_charge_along_a_b_c_e": [5.98, 5.98, 5.53]}, "O": {"largest_shift_A": 0.05, "mean_PBEsol_born_charge_along_a_b_c_e": [-2.83, -2.83, -2.83]}}, "framework's_bonds": {"ideal": 24, "lost": 0, "new": 0}, "valence_edge": {"over_the_mean_potential_at_the_oxygen_cores_eV": 121.57, "elements'_shares": {"O": 0.99}}, "conduction_edge": {"over_the_mean_potential_at_the_oxygen_cores_eV": 125.28, "elements'_shares": {"Zr": 0.89, "Ba": 0.07}}}, "changes": {"from": "Ruddlesden–Popper Ba₃Zr₂O₇, stress-free", "1000 over the mean static permittivity": {"r²SCAN+rVV10": -0.1, "PBEsol": -0.2, "LDA": -0.4, "methods_agree_on_the_sign": "too close to tell"}, "the gap, in eV": {"r²SCAN+rVV10": 0.0, "PBEsol": 0.0, "LDA": 0.0, "HSE06": 0.0, "dielectric-dependent hybrid": 0.0, "methods_agree_on_the_sign": "too close to tell"}}, "r²SCAN+rVV10_structure": {"cell_A": [[4.191, 4.191, 0.0], [4.191, -4.191, 0.0], [-2.096, -2.096, -10.895]], "fractional_positions": {"Ba": "0.1861 0.5000 0.3723; 0.0000 0.5000 0.0000; 0.6861 0.0000 0.3723; 0.3139 0.0000 0.6277; 0.5000 0.0000 0.0000; 0.8139 0.5000 0.6277", "Zr": "0.4027 0.5000 0.8054; 0.0973 0.0000 0.1946; 0.9027 0.0000 0.8054; 0.5973 0.5000 0.1946", "O": "0.1539 0.2500 0.8077; 0.1539 0.7500 0.8077; 0.3067 0.5000 0.6133; 0.3461 0.2500 0.1923; 0.6539 0.2500 0.8077; 0.1933 0.0000 0.3867; 0.8067 0.0000 0.6133; 0.0000 0.0000 0.0000; 0.3461 0.7500 0.1923; 0.6539 0.7500 0.8077; 0.8461 0.7500 0.1923; 0.8461 0.2500 0.1923; 0.6933 0.5000 0.3867; 0.5000 0.5000 0.0000"}}, "notes_on_the_results": {"doubts": ["The functionals end in different space groups, which adds to their differences."]}, "run_times": ["a search with the learned potential PET-MAD, 2 runs (24 atoms): 53 to 73 s each on 16 vCPUs (Intel Xeon).", "PBEsol relaxation in VASP, 6 runs (24 atoms): 221 to 596 s each on 16 vCPUs (AMD EPYC, Intel Xeon).", "PBEsol forces on displaced atoms in VASP, 10 runs (24 atoms): 568 to 1,391 s each on 16 vCPUs (AMD EPYC, Intel Xeon).", "r²SCAN+rVV10 relaxation in VASP, 4 runs (24 atoms): 1,314 to 1,946 s each on 16 vCPUs (AMD EPYC).", "PBEsol permittivity and Born charges by perturbation theory in VASP, 3 runs (24 atoms): 1,239 to 1,410 s each on 16 vCPUs (AMD EPYC).", "r²SCAN+rVV10 forces on displaced atoms in VASP, 10 runs (24 atoms): 359 to 1,317 s each on 16 vCPUs (AMD EPYC, Intel Xeon).", "r²SCAN+rVV10 relaxation under constant forces in VASP (24 atoms): 955 s on 16 vCPUs (AMD EPYC).", "r²SCAN+rVV10 levels on a fine mesh in VASP (24 atoms): 402 s on 16 vCPUs (AMD EPYC).", "PBEsol relaxation under constant forces in VASP (24 atoms): 298 s on 16 vCPUs (Intel Xeon).", "PBEsol levels on a fine mesh in VASP, 3 runs (24 atoms): 162 to 246 s each on 16 vCPUs (AMD EPYC).", "LDA relaxation in VASP, 2 runs (24 atoms): 382 to 540 s each on 16 vCPUs (AMD EPYC).", "LDA forces on displaced atoms in VASP, 6 runs (24 atoms): 209 to 704 s each on 16 vCPUs (AMD EPYC, Intel Xeon).", "LDA permittivity and Born charges by perturbation theory in VASP (24 atoms): 1,307 s on 16 vCPUs (Intel Xeon).", "LDA relaxation under constant forces in VASP (24 atoms): 214 s on 16 vCPUs (Intel Xeon).", "LDA levels on a fine mesh in VASP (24 atoms): 210 s on 16 vCPUs (AMD EPYC).", "HSE06 single point in VASP, 2 runs (24 atoms): 726 to 859 s each on 32 vCPUs (AMD EPYC).", "dielectric-dependent hybrid single point in VASP (24 atoms): 546 s on 32 vCPUs (AMD EPYC)."]}